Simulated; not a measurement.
{"formula": "Fe6RhPd12", "space_group": "R-3", "property": "magnetic ground state among collinear orders", "method": {"name": "r²SCAN", "program": "dft", "known_error": "On metals of V to Ni other than oxides and halides in our tests, it told rightly whether a magnet has a net moment or is an antiferromagnet in 82 of 96, made strong magnets' net moments 14% too large on average, and gave moments to 13 of 22 that have no magnetic order. Its competing phases and elements may have used any of our builds. Put on one zero, their energies agreed within 0.13 meV per atom in nine of ten, but about one magnetic run in fifty ended in another state."}, "notes": ["The moments are spins alone, and a site's is that within a sphere whose radius is about 0.4 of its atom's shortest bond.", "A label such as Pd1 counts that element's sites, in the structure's order.", "Moments that are too large can reverse the polarisation's sign, as they do in iron.", "r²SCAN puts the magnetic metals Cr, Fe and Co too low in energy beside many of their compounds, so one that has been made can seem unstable, most of all where that element is among its competing phases.", "In our tests r²SCAN made most magnetic metals' net moments too large, a few by over half. A weak moment can be several times too large, and even a large one may not be real."], "caution": "Some of these results are doubtful; see the notes after them.", "structure": {"cell": {"a": 11.871, "c": 6.628}, "sites": [["Fe", "18f", 0.0291, 0.2777, 0.3376], ["Rh", "3a", 0, 0, 0], ["Pd", "18f", 0.0083, 0.1403, 0.6633], ["Pd", "18f", 0.0669, 0.5582, 0.6721]], "relaxed_in": "r²SCAN", "starting_structure": "a calculated one from the Alexandria database"}, "values": {"magnetic_order": "ferromagnetic", "kind_of_order_is_decided_in_this_method": true, "net_moment_μB_per_formula_unit": 24.43, "magnetisation_T": 1.06, "site_moments_μB": {"Fe": 3.37, "Rh": 0.95, "Pd1": 0.34, "Pd2": 0.35}, "spin_polarisation_at_fermi_level_percent": -59, "list_of_orders": [{"order": "parallel spins", "energy_meV_per_magnetic_atom": 0}, {"order": "spins opposed in none of the Fe–Fe pairs at 2.69 Å and 1/3 at 2.85 Å", "energy_meV_per_magnetic_atom": 69}, {"order": "spins opposed in 1/3 of the Fe–Fe pairs at 2.69 Å and 1/3 at 2.85 Å", "energy_meV_per_magnetic_atom": 97}, {"order": "spins opposed in 1/3 of the Fe–Fe pairs at 2.69 Å and none at 2.85 Å", "energy_meV_per_magnetic_atom": 102}, {"order": "spins opposed in all of the Fe–Fe pairs at 2.69 Å and all at 2.85 Å", "energy_meV_per_magnetic_atom": 174}]}, "ground_state": {"method": "r²SCAN", "program": "dft", "energy_above_hull_meV_per_atom": 66}, "notes_on_the_results": {"notes": ["By their coarse meshes of k-points, the list's energies can be several meV off.", "The polarisation is averaged over about 0.1 eV, and is negative since it favours the minority spin.", "This is the lowest state found from 12 collinear starts. The list's distances and energies, per Fe, are from rougher runs with fewer k-points, on the structure relaxed from parallel spins. With the two compared states relaxed and with the full k-points, the best other state lies 66 meV per Fe higher. The list leaves out further states, from +103 up.", "The ground state leaves out spin–orbit coupling, which is strong on Rh, and can change or remove the moments, and with them the order and any gap."]}}